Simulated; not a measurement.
{"formula": "Sr2FeO4", "space_group": "I4/mmm", "property": "shifts of the vibrations at Γ with pressure", "method": {"name": "harmonic modes at Γ, from force constants by displacements in r²SCAN+U, in cells with 2% less and more volume, with the shape and atoms relaxed, in the same magnetic order", "program": "The DFT code, with our own scripts for the modes and their slopes", "known_error": "In our only test on a metal, Sb, the slope was nearly twice the measured one, while in 14 insulators without moments, half of 62 measured slopes, all under 10 cm⁻¹ per GPa, were met within 0.4."}, "notes": ["A Grüneisen parameter is −d ln ν/d ln V, and a slope is that times the frequency over the bulk modulus, both at zero pressure and 0 K.", "In our tests, two codes' Grüneisen parameters differed by up to 0.15 for lines above 170 cm⁻¹, and mostly by up to 0.4 for those from 90 to 150, and none under 90 was compared. For a line near 90 cm⁻¹ that pressure softens fast, they were −5.9 and −4.4.", "In our tests on 20 non-magnetic metals in r²SCAN, 1.5 times the k-points along each axis changed the highest line's Grüneisen parameter by 3% or less in 18, and by 10 and 14% in the other two.", "The k-points can move a metal's low modes far: in our tests a denser mesh raised one by half in one metal, and made a large imaginary one real in another.", "Wavevectors q are in the reciprocal axes of the conventional cell.", "The remaining notes are on the crystal's structure and ground state.", "r²SCAN+U can choose the wrong magnetic order, or give one to a crystal that really has none."], "caution": "Some of these results are doubtful; see the notes after them.", "values": {"highest_mode_slope_cm-1_per_GPa": 9.0, "highest_mode_gruneisen_parameter": 2.01, "least_gruneisen_parameter_of_modes_from_50_cm-1": 0.96, "modes": [{"frequency_cm-1": 124, "symmetry": "Eg", "allowed_in": "Raman", "gruneisen_parameter": 2.2, "slope_cm-1_per_GPa": 2.1, "kinetic_energy_and_motion": "Sr 100%"}, {"frequency_cm-1": 170, "symmetry": "Eu", "allowed_in": "infrared", "gruneisen_parameter": 2.38, "slope_cm-1_per_GPa": 3.2, "kinetic_energy_and_motion": "Sr 39%, O 36%, Fe 25%"}, {"frequency_cm-1": 205, "symmetry": "A1g", "allowed_in": "Raman", "gruneisen_parameter": 2.0, "slope_cm-1_per_GPa": 3.2, "kinetic_energy_and_motion": "Sr 99%"}, {"frequency_cm-1": 218, "symmetry": "A2u", "allowed_in": "infrared", "gruneisen_parameter": 2.38, "slope_cm-1_per_GPa": 4.1, "kinetic_energy_and_motion": "Sr 40%, Fe 34%, O 26%"}, {"frequency_cm-1": 267, "symmetry": "Eu", "allowed_in": "infrared", "gruneisen_parameter": 1.25, "slope_cm-1_per_GPa": 2.6, "kinetic_energy_and_motion": "O 69%, Fe 30%"}, {"frequency_cm-1": 278, "symmetry": "Eg", "allowed_in": "Raman", "gruneisen_parameter": 1.18, "slope_cm-1_per_GPa": 2.6, "kinetic_energy_and_motion": "O 100%"}, {"frequency_cm-1": 324, "symmetry": "Eu", "allowed_in": "infrared", "gruneisen_parameter": 1.89, "slope_cm-1_per_GPa": 4.9, "kinetic_energy_and_motion": "O 75%, Fe 24%"}, {"frequency_cm-1": 331, "symmetry": "B2u", "allowed_in": "neither Raman nor infrared", "gruneisen_parameter": 0.96, "slope_cm-1_per_GPa": 2.5, "kinetic_energy_and_motion": "O 100%"}, {"frequency_cm-1": 393, "symmetry": "A2u", "allowed_in": "infrared", "gruneisen_parameter": 1.03, "slope_cm-1_per_GPa": 3.2, "kinetic_energy_and_motion": "O 52%, Fe 47%; stretches Fe–O"}, {"frequency_cm-1": 467, "symmetry": "A2u", "allowed_in": "infrared", "gruneisen_parameter": 1.34, "slope_cm-1_per_GPa": 5.0, "kinetic_energy_and_motion": "O 100%"}, {"frequency_cm-1": 499, "symmetry": "A1g", "allowed_in": "Raman", "gruneisen_parameter": 1.27, "slope_cm-1_per_GPa": 5.0, "kinetic_energy_and_motion": "O 99%; stretches Fe–O"}, {"frequency_cm-1": 562, "symmetry": "Eu", "allowed_in": "infrared", "gruneisen_parameter": 2.01, "slope_cm-1_per_GPa": 9.0, "kinetic_energy_and_motion": "O 98%; stretches Fe–O"}], "bulk_modulus_GPa": 126, "percent_change_of_axes_for_1_percent_of_volume": {"a": 0.36, "c": 0.29}}, "structure": {"cell": {"a": 3.855, "c": 12.431}, "sites": [["Sr", "4e", 0, 0, 0.3571], ["Fe", "2a", 0, 0, 0], ["O", "4c", 0, 0.5, 0], ["O", "4e", 0, 0, 0.1569]], "relaxed_in": "r²SCAN+U (U = 2.5 eV on Fe)", "starting_structure": "a calculated one from the Materials Project"}, "ground_state": {"method": "r²SCAN+U", "program": "dft", "energy_above_hull_meV_per_atom": 0, "magnetic_order": "ferromagnetic", "kind_of_order_is_decided_in_this_method": false}, "notes_on_the_results": {"notes": ["If it's really a metal, free electrons largely hide the infrared lines.", "Its harmonic spectrum, by frozen waves, has a mode of 368i cm⁻¹ at q = (1/2, 1/2, 0), so the crystal may distort at 0 K, and all of this is for the undistorted structure. r²SCAN can invent an imaginary mode in a magnetic metal: in our test it gave a stable ferromagnet (hcp Co) a large one, in two programs.", "The remaining notes are on the crystal's structure and ground state.", "The magnetic order is undecided, since the lowest states are too close to rank with confidence.", "The Fe ions lie on a symmetry axis and, by a rough count from the net moment, may have their d level partly filled, and no run started from a Jahn–Teller distortion that alternates from ion to ion. So r²SCAN+U could have missed a gap that needs such a distortion, or an order of the orbitals or charges.", "The crystal comes out as a metal with its U, which suits insulators: a U favours moments, and an order of charges or orbitals that would open a gap can be missed."]}, "run_times": {"this_property": ["r²SCAN+U relaxation in a fixed cell, 7 runs (7 atoms, 972 k-points, spin-polarised): from 11 s (2 steps) to 17 s (4 steps) on 16 vCPUs (AMD EPYC), summing to 91 s.", "r²SCAN+U finite-difference Γ-point phonons with their ground state, 3 runs (7 atoms, 972 k-points, spin-polarised): 2.4 to 4.4 min each on 16 vCPUs (AMD EPYC), summing to 9.6 min.", "Together these used 3.0 vCPU-hours."]}}